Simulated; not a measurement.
{"fragment": "CH3CHO", "formula": "C2H4O", "face": "NiSi(111)", "about": "Part of a network of reactions for the thermal atomic layer deposition of NiSi on itself. The slab was cut from the crystal at rev-vdW-DF2's lattice (a = 5.156, b = 3.364, c = 5.600 Å), and is 8.2 Å thick, with its lowest 57% of atoms held and Ni and Si outermost. In rev-vdW-DF2 it had the lowest surface energy, by only 1 to 3%, of 39 endings of 9 low-index faces that aren't polar, each in its smallest cell, at chemical potentials midway between those of the film's equilibria with its two neighbouring solids. In rev-vdW-DF2's tests of this slab with Cl, CO and an adatom, a finer k-mesh than the energies' moved an energy of adsorption by up to 0.01 eV (0.8%), a wider cell (where the site was the same) by 0.009 eV (0.7%), and more held layers by 0.03 eV (2.3%), where the percentages are of those energies' mean size.", "method": "Plane-wave PAW DFT. rev-vdW-DF2 made the structures and vibrations, from starts that learned potentials proposed, and r²SCAN+rVV10, optB88-vdW and RPBE are single points on those structures. optB88-vdW is close kin to rev-vdW-DF2, so their agreement shows little, and RPBE has no dispersion, so it binds large fragments too weakly. A star marks what is adsorbed. Each fragment is alone in its cell on a clean face, where a film that grows is crowded and rough. Energies are electronic, with no zero-point energy unless they say so. The slab is Ni42Si48, with its lowest 51 atoms held, in a cell of 1.16 nm² by 25 Å, with a dipole correction. Its k-mesh is 2×2 shifted for structures and 3×3 shifted for energies, which are extrapolated from a Gaussian smearing of 0.2 eV. Each energy had a search for lower electronic states. rev-vdW-DF2's also tested for a magnet, and the other methods have spin only where it found one. Free molecules and solids were relaxed in rev-vdW-DF2 too, in cells and meshes of their own, and each method has one cutoff for them and the slab. Atoms count as bonded within 1.22 times the sum of their covalent radii plus 0.1 Å, and hollows of different stacking aren't told apart. Wavenumbers are with the slab held still, so by the reduced mass the stretch of a bond to one of its atoms is too low, by up to about half where that atom is much the lighter.", "search": "The learned potential PET-MAD relaxed 112 starts, which were made by docking it at random sites. It then tried 64 changes to the lowest. Another learned potential relaxed 144 more starts. DFT relaxed 5 of the proposed structures.", "known_errors": ["Against 9 binding energies of H, O and small molecules on Ru, Rh and Ir, derived from measurements, the mean absolute error was 0.33 eV (29% of the mean size) in rev-vdW-DF2, 0.49 (43%) in r²SCAN+rVV10, 0.33 (29%) in optB88-vdW and 0.29 (25%) in RPBE. In rev-vdW-DF2, all of them were too strong. RPBE's error is mostly that of NH₃ and two alkanes, which it binds too weakly or not at all. In rev-vdW-DF2, 7 differences between them of over 0.2 eV (0.61 on average) were 25% off, and 100% had the right sign. So rev-vdW-DF2 missed our pass mark (0.2 eV and 25%, with differences under 50% off and 85% right in sign). Trends between faces are barely tested. No measured case had a halogen, a precursor or a large ligand, or was on Mo or a compound.", "A random 75 early fragments were searched again, about three times as hard and from another seed. In rev-vdW-DF2 that found a state over 0.1 eV lower (3% of a mean formation energy) in 6 of them, by at most 0.8 eV. The larger ones among them had had about 50 to 65 starts on PET-MAD, where later ones have 112."], "adsorption_energy_eV": {"reaction": "CH3CHO(g) → CH3CHO*", "rev-vdW-DF2": -2.02, "r²SCAN+rVV10": -2.28, "optB88-vdW": -2.07, "RPBE": -1.24, "range": "1.04 eV, 55% of their mean size (0.26 eV without RPBE)", "signs": "agree"}, "formation_energy_eV": {"reaction": "2 CH4(g) + H2O(g) → CH3CHO* + 3 H2(g)", "rev-vdW-DF2": 0.53, "r²SCAN+rVV10": 0.59, "optB88-vdW": 0.42, "RPBE": 1.46, "range": "1.04 eV, 139% of their mean size (0.17 eV without RPBE)", "signs": "agree"}, "desorption": {"about": "Whole, by detailed balance with an ideal gas, assuming that every collision sticks with no barrier, on 15 sites a nm². It may react sooner. The adsorbate's atoms vibrate harmonically on a rigid slab, with imaginary modes and those under 50 cm⁻¹ raised to that, which understates the entropy of what is loosely bound.", "°C": [200, 300, 400], "rev-vdW-DF2_zero_point_change_on_adsorbing_eV": 0.08, "free_energy_of_adsorption_at_10_Pa_eV": {"rev-vdW-DF2": [-0.63, -0.35, -0.07], "r²SCAN+rVV10": [-0.89, -0.61, -0.33], "optB88-vdW": [-0.67, -0.39, -0.12], "RPBE": [0.15, 0.43, 0.71]}, "log10_rate_constant_per_s": {"rev-vdW-DF2": [-2.6, 1.0, 3.5], "r²SCAN+rVV10": [-5.3, -1.3, 1.5], "optB88-vdW": [-3.1, 0.6, 3.1], "RPBE": [5.7, 7.8, 9.3], "range": [11.0, 9.1, 7.8], "range_without_RPBE": [2.7, 2.3, 2.0]}}, "in_rev-vdW-DF2": {"bonded": "C to 1 Si; O to 1 Si", "bonds_to_the_slab_Å": {"C5–Si(s)": [1.96], "O7–Si(s)": [1.69]}, "own_bonds_Å": {"C1–H2": 1.1, "C1–H3": 1.1, "C1–H4": 1.1, "C1–C5": 1.52, "C5–H6": 1.11, "C5–O7": 1.43}, "bader_charge_e": -1.33, "bader_charges_e": {"C1": 0.03, "H2": 0.01, "H3": 0.01, "H4": 0.01, "C5": -0.1, "H6": 0.02, "O7": -1.31}, "work_function_eV": {"clean": 4.92, "with_it": 4.71}, "largest_move_of_a_slab_atom_Å": 0.37, "wavenumbers_cm-1": "68 130 180 243 292 361 492 598 862 933 1020 1081 1171 1274 1352 1422 1439 2868 2932 3003 3010", "poses_and_their_eV_above_it_on_the_structures_mesh": [["C to 1 Si; O to 1 Si", 0.0], ["C to 1 Si; O to 1 Si", 0.02]], "structure_Å": "C1 0.00 0.00 2.88; H2 0.97 0.45 3.13; H3 -0.65 0.07 3.77; H4 0.16 -1.06 2.65; C5 -0.63 0.72 1.71; H6 -0.77 1.80 1.94; O7 -1.92 0.16 1.44; Si(s) 0.40 0.72 0.04; Si(s) -2.66 0.11 -0.08"}, "run_times": ["a search for a fragment's poses with the learned potential PET-MAD (97 atoms): 764 s on 16 vCPUs (AMD EPYC).", "relaxations with a learned potential, and not DFT (97 atoms): 24 s on one shared H100.", "rev-vdW-DF2 relaxation of a slab, 6 runs (90 to 97 atoms): 40 to 164 s each on 16 vCPUs (AMD EPYC).", "rev-vdW-DF2 single point on a slab, with a search for lower electronic states, 3 runs (90 to 97 atoms): 27 to 333 s each on 16 vCPUs (AMD EPYC).", "r²SCAN+rVV10 single point on a slab, with a search for lower electronic states, 2 runs (90 to 97 atoms): 126 to 234 s each on 16 vCPUs (AMD EPYC).", "optB88-vdW single point on a slab, with a search for lower electronic states, 2 runs (90 to 97 atoms): 44 to 98 s each on 16 vCPUs (AMD EPYC).", "RPBE single point on a slab, with a search for lower electronic states, 2 runs (90 to 97 atoms): 29 to 46 s each on 16 vCPUs (AMD EPYC).", "rev-vdW-DF2 force constants of an adsorbate by finite differences in the DFT code, 2 runs (97 atoms): 348 to 500 s each on 16 vCPUs (AMD EPYC)."]}